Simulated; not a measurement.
{"formula": "MgTaNbO6", "space_group": "P-31c", "property": "band gap", "method": {"name": "HSE06, without phonons or spin–orbit coupling, but for the values that name the coupling", "program": "dft"}, "notes": ["The change that spin–orbit coupling makes to the gap is from HSE06 made self-consistent with it."], "caution": "The crystal's structure or ground state is in some doubt; see the notes after the results.", "structure": {"cell": {"a": 5.186, "c": 8.999}, "sites": [["Mg", "2b", 0, 0, 0], ["Ta", "2c", "1/3", "2/3", 0.25], ["Nb", "2d", "2/3", "1/3", 0.25], ["O", "12i", 0.0005, 0.3507, 0.1332]], "relaxed_in": "r²SCAN", "starting_structure": "a calculated one from the Alexandria database"}, "values": {"band_gap_eV": 4.8, "gap_type": "indirect", "valence_top_at": "Γ", "conduction_bottom_at": "M", "least_direct_gap_eV": 5.0, "least_direct_gap_at": "Γ", "band_gap_with_spin_orbit_eV": 4.8, "least_direct_gap_with_spin_orbit_eV": 5.0}, "ground_state": {"method": "r²SCAN", "program": "dft", "energy_above_hull_meV_per_atom": 99, "band_gap_eV": 3.77, "band_gap_with_spin_orbit_eV": 3.77, "magnetic_order": "none"}, "notes_on_the_results": {"notes": ["The remaining notes are on the crystal's structure and ground state.", "Another structure of this formula, one built by analogy with a form of MnTaNbO₆, in space group P2_12_12, lies 99 meV per atom below the crystal."], "on_the_method": {"known_error": "In our tests on 35 oxides of early transition metals to which it gave over 4 eV, HSE06's gap was always wider than the measured one, mostly an edge of absorption, by 1.0 eV on average."}}, "run_times": {"this_property": ["HSE06 single point with band energies (18 atoms, 48 k-points, bands at 2 k-points): 25 s on 16 vCPUs (AMD EPYC).", "HSE06 single point (18 atoms, 32 k-points): 12 s on 16 vCPUs (AMD EPYC).", "HSE06+SOC single point (18 atoms, 32 k-points): 66 s on 16 vCPUs (AMD EPYC).", "Together these used 27 vCPU-minutes."]}}